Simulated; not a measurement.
{"material": "amorphous SiO₂/largely crystalline HfO₂ with an oxide layer of 50% Gd and 50% Sm", "family": "dipole layers between amorphous silica and largely crystalline hafnia", "design": {"dopant": "Sm", "codopant": "Gd", "share": 50}, "added_cations_1e14_per_cm2": {"Gd": 3.63, "Sm": 3.63}, "method": "Learned potentials made this structure. NEP89 quenched the two films, and PET-MAD relaxed them, and then, with every mass set to 25 u, melted the middle of the stack at 5000 K, held it at 3200 K for 4.5 ps, cooled it to 1400 K in 9 ps and then to 100 K, and relaxed it. r²SCAN in VASP at 420 eV (PAW, Γ point, dipole correction) then relaxed it for up to 12 steps, towards 0.12 eV/Å. Atoms tagged 0 stayed where the potentials put them, and those tagged 2 moved as one body. A threshold shift is the vacuum step of a blank, which is the same stack with a layer of HfO₂, less this stack's. The learned potential is poor for open 4f shells, so it melted Y in place of Gd, and only the DFT relaxation tells the two apart. There Gd is trivalent, with its 4f electrons held in the core, so their levels are left out of the gap. The learned potential is poor for open 4f shells, so it melted Y in place of Sm, and only the DFT relaxation tells the two apart. There Sm is trivalent, with its 4f electrons held in the core, so their levels are left out of the gap. Our DFT code has no PAW file of Eu, Gd or Yb with 4f in the core, so VASP calculated these cells. The undoped ones are our DFT code's.", "check_against_measurements": "This method missed its check: for six elements, differences between mean shifts were 0.32 V off, where 0.25 was allowed and predicting no change gives 0.44. That supports a large change's direction, and not its size. The other quantities are unchecked. Measured with Gd alone, in other stacks: about −0.35 V from a cap of unknown dose, though +0.11 V without the gate's silicon overlayer (Caraveo-Frescas et al., Applied Physics Letters, 2012). No measured shift was compared for Sm.", "limits": "There is no silicon channel, gate metal or fixed charge, and the layer was put at the interface by hand. The potentials have no explicit long-range electrostatics. PET-MAD's energies favour large dipoles more than r²SCAN's do, so it probably exaggerates differences between layers. The slab's free faces can set its gap. The melt's height is fixed by an assumed volume for each oxide, which the added thickness mostly repeats.", "note": "This is one small glass. Its step scatters from glass to glass by 0.6 to 1.2 V, depending on the layer, so only the mean of many is a prediction. A state's shares are of its weight inside VASP's PAW spheres, and another division would give other shares.", "caution": "Some of these results are doubtful; see the notes after them.", "zero_of_the_shifts": "The blank only adds HfO₂ to HfO₂, which should shift nothing, yet its vacuum step lies 0.26 ± 0.05 V from that of the stack with no layer, for an unknown cause. So the zero of these shifts is unsure by about that much, and those from the blank were mostly more negative than the measured ones.", "threshold_shift_of_all_cells_V": {"mean": -0.564, "standard_error": 0.083, "cells": 127, "mean_from_the_stack_with_no_layer": -0.296}, "r2SCAN": {"vacuum_step_hafnia_less_silica_eV": -1.622, "slab_gap_eV": 4.108, "highest_filled_state_shares": {"O": 0.9, "Si": 0.01, "Hf": 0.03, "Gd": 0.05, "Sm": 0.02}, "lowest_empty_state_shares": {"O": 0.14, "Si": 0.0, "Hf": 0.86, "Gd": 0.0, "Sm": 0.0}, "threshold_shift_V": 0.051, "largest_force_left_eV_per_angstrom": 0.365, "dopants": {"Gd": {"effective_coordination_number": 5.63, "oxygen_bond_angstrom": 2.301, "share_of_its_oxygens_on_Si": 0.42, "share_of_its_oxygens_on_Hf": 0.58}, "Sm": {"effective_coordination_number": 6.15, "oxygen_bond_angstrom": 2.35, "share_of_its_oxygens_on_Si": 0.43, "share_of_its_oxygens_on_Hf": 0.52}}, "Si_O_Si_bridges": 42, "oxygens_on_one_Si": 12, "O_O_bonds": 0}, "structure_from_the_learned_potentials": {"cell_angstrom": [10.5, 10.5, 29.0], "elements": "O Si Si O O Si Si O O Si O O O O O O Si Si O O O O O Si O O O O O Si O O Si Si Si O O O O O Si O Si O O Si O Si O O O O O O Si Si Si O Si O Si O O O O O Si Si Si O O O O O O O Hf O O Hf Hf O Hf O Hf O O Hf O O O Hf O O Hf O Hf O O Hf O O O O Hf O O O Hf Hf O O O Hf O Hf O Hf O O O Hf O Hf O Hf O O O Hf O O Hf O O Hf O Hf O O O Hf O O Gd O Gd O Sm O Gd O O Gd O Sm O O O Sm O Sm O O", "tags": "01110110100100100000110011110000010110001101001101000110001101001101100012212112121121211212222111121122221221122221211121122112121112212211212211111111111111111111", "positions_angstrom": [[3.617, 1.126, 7.382], [9.241, 1.118, 12.072], [6.522, 1.452, 10.793], [7.347, 0.643, 9.669], [2.63, 7.328, 5.555], [7.36, 5.648, 11.15], [3.522, 1.048, 11.336], [6.095, 4.151, 5.792], [0.013, 9.706, 14.927], [1.507, 3.139, 6.178], [9.418, 0.23, 6.009], [2.064, 8.244, 10.069], [2.141, 4.634, 5.939], [0.182, 6.115, 6.001], [6.123, 2.902, 10.176], [10.441, 2.784, 5.845], [6.279, 2.517, 5.982], [1.749, 6.162, 6.331], [7.219, 9.412, 6.86], [8.988, 1.961, 7.932], [5.138, 0.76, 11.235], [7.577, 1.6, 12.068], [2.459, 2.173, 5.281], [8.832, 9.543, 6.961], [8.414, 6.931, 11.024], [4.434, 8.199, 11.157], [8.375, 4.672, 10.29], [2.201, 7.762, 12.756], [9.32, 8.074, 6.565], [2.61, 7.685, 8.65], [4.846, 8.746, 6.322], [6.202, 2.205, 7.581], [6.778, 5.261, 6.782], [9.504, 9.118, 13.773], [9.443, 6.507, 6.937], [9.696, 1.263, 10.499], [1.901, 1.99, 14.824], [1.699, 2.822, 7.772], [9.465, 6.393, 8.568], [7.808, 2.2, 5.53], [7.268, 10.195, 15.334], [5.949, 6.162, 10.55], [3.26, 8.761, 6.098], [0.334, 5.752, 10.855], [5.09, 1.649, 5.265], [9.194, 1.832, 6.307], [2.961, 1.63, 9.914], [2.844, 8.54, 11.496], [9.324, 9.931, 8.46], [7.193, 5.096, 12.649], [3.969, 6.852, 8.964], [2.619, 8.9, 7.576], [6.53, 4.688, 8.282], [8.039, 1.093, 15.196], [2.737, 3.015, 13.811], [3.077, 2.262, 8.409], [6.088, 8.315, 7.228], [6.265, 6.781, 6.738], [9.455, 5.949, 10.122], [9.799, 2.051, 13.241], [3.602, 1.123, 5.751], [2.8, 10.16, 11.731], [8.343, 5.433, 6.438], [1.749, 6.509, 7.938], [7.918, 9.083, 14.287], [9.47, 10.049, 12.445], [5.746, 3.326, 8.659], [8.883, 0.851, 9.142], [5.147, 7.411, 9.924], [5.972, 8.356, 8.86], [3.092, 10.142, 5.248], [4.138, 3.494, 8.509], [4.132, 2.878, 19.833], [0.31, 8.031, 21.728], [0.359, 9.782, 23.683], [4.594, 9.363, 18.459], [1.725, 9.78, 22.208], [3.546, 6.995, 16.658], [2.057, 4.314, 13.282], [6.974, 2.773, 22.227], [0.265, 8.25, 19.628], [5.562, 1.028, 21.738], [8.02, 2.968, 18.261], [1.16, 6.264, 20.008], [9.565, 4.524, 23.319], [8.904, 7.867, 18.786], [8.417, 9.778, 23.749], [0.195, 4.338, 19.682], [4.197, 1.669, 17.518], [8.085, 4.523, 21.94], [6.762, 3.004, 20.034], [6.974, 6.274, 22.226], [3.16, 9.778, 23.743], [8.419, 6.278, 23.748], [1.724, 2.779, 22.206], [6.698, 9.626, 20.038], [5.32, 7.959, 19.644], [8.701, 6.438, 16.368], [9.323, 3.14, 16.568], [6.977, 9.775, 22.222], [1.558, 9.8, 20.025], [1.153, 6.065, 15.51], [5.604, 2.774, 23.699], [5.558, 4.523, 21.74], [1.723, 6.28, 22.208], [2.84, 8.031, 21.924], [9.17, 4.945, 18.569], [8.088, 8.025, 21.935], [9.564, 8.026, 23.318], [2.558, 6.228, 18.208], [6.711, 6.253, 20.078], [5.559, 8.019, 21.74], [8.418, 2.773, 23.752], [9.566, 1.027, 23.317], [5.604, 6.272, 23.699], [5.003, 8.528, 16.408], [0.308, 4.529, 21.727], [5.332, 4.505, 19.605], [3.915, 4.574, 17.847], [9.55, 9.922, 20.006], [0.361, 2.78, 23.684], [2.807, 2.871, 18.305], [1.32, 4.52, 17.957], [4.307, 4.528, 23.321], [5.603, 9.776, 23.69], [10.106, 5.047, 16.159], [9.53, 2.596, 19.551], [2.842, 1.028, 21.922], [7.146, 1.176, 18.192], [4.307, 8.027, 23.321], [1.232, 7.809, 17.88], [5.654, 10.26, 15.159], [0.348, 0.939, 19.41], [2.838, 4.532, 21.925], [0.36, 6.278, 23.685], [8.15, 9.881, 18.517], [0.313, 1.033, 21.727], [4.308, 1.026, 23.319], [9.794, 7.551, 13.636], [1.525, 2.766, 20.036], [8.091, 1.026, 21.932], [7.754, 6.354, 18.154], [3.161, 2.779, 23.735], [3.161, 6.281, 23.74], [3.878, 1.048, 15.515], [7.274, 9.324, 16.74], [7.706, 6.543, 14.325], [1.419, 1.522, 17.719], [5.312, 0.976, 19.385], [3.276, 9.485, 15.795], [4.948, 5.097, 15.834], [6.016, 7.3, 17.855], [6.616, 4.509, 17.962], [1.593, 8.176, 15.632], [4.068, 3.295, 14.777], [7.972, 3.245, 13.934], [9.708, 0.366, 17.717], [3.312, 2.044, 12.596], [6.861, 4.569, 15.198], [0.793, 5.973, 12.933], [3.98, 6.406, 19.666], [10.423, 1.317, 15.761], [5.724, 7.146, 15.137], [9.526, 4.837, 14.29]]}, "structure_after_r2SCAN": {"cell_angstrom": [10.5, 10.5, 29.0], "elements": "O Si Si O O Si Si O O Si O O O O O O Si Si O O O O O Si O O O O O Si O O Si Si Si O O O O O Si O Si O O Si O Si O O O O O O Si Si Si O Si O Si O O O O O Si Si Si O O O O O O O Hf O O Hf Hf O Hf O Hf O O Hf O O O Hf O O Hf O Hf O O Hf O O O O Hf O O O Hf Hf O O O Hf O Hf O Hf O O O Hf O Hf O Hf O O O Hf O O Hf O O Hf O Hf O O O Hf O O Gd O Gd O Sm O Gd O O Gd O Sm O O O Sm O Sm O O", "tags": "01110110100100100000110011110000010110001101001101000110001101001101100012212112121121211212222111121122221221122221211121122112121112212211212211111111111111111111", "positions_angstrom": [[3.617, 1.126, 7.382], [9.355, 1.252, 11.937], [6.587, 1.467, 10.775], [7.389, 0.635, 9.659], [2.63, 7.328, 5.555], [7.37, 5.526, 11.073], [3.608, 1.06, 11.292], [6.095, 4.151, 5.792], [0.192, 9.903, 14.623], [1.507, 3.139, 6.178], [9.418, 0.23, 6.009], [2.105, 8.235, 10.099], [2.141, 4.634, 5.939], [0.182, 6.115, 6.001], [6.137, 2.909, 10.174], [10.441, 2.784, 5.845], [6.279, 2.517, 5.982], [1.749, 6.162, 6.331], [7.219, 9.412, 6.86], [8.988, 1.961, 7.932], [5.216, 0.75, 11.215], [7.682, 1.647, 12.001], [2.459, 2.173, 5.281], [8.832, 9.543, 6.961], [8.538, 6.738, 11.128], [4.495, 8.182, 11.154], [8.371, 4.572, 10.181], [2.307, 7.849, 12.785], [9.32, 8.074, 6.565], [2.61, 7.685, 8.65], [4.846, 8.746, 6.322], [6.202, 2.205, 7.581], [6.778, 5.261, 6.782], [9.69, 9.257, 13.521], [9.443, 6.507, 6.937], [9.773, 1.413, 10.371], [2.158, 2.554, 14.713], [1.699, 2.822, 7.772], [9.465, 6.393, 8.568], [7.808, 2.2, 5.53], [7.393, 10.257, 15.035], [6.029, 6.17, 10.464], [3.26, 8.761, 6.098], [0.424, 5.509, 10.637], [5.09, 1.649, 5.265], [9.194, 1.832, 6.307], [2.988, 1.616, 9.9], [2.931, 8.574, 11.488], [9.324, 9.931, 8.46], [7.113, 4.994, 12.55], [3.969, 6.852, 8.964], [2.619, 8.9, 7.576], [6.53, 4.688, 8.282], [8.163, 1.146, 14.963], [3.12, 3.315, 13.597], [3.077, 2.262, 8.409], [6.088, 8.315, 7.228], [6.265, 6.781, 6.738], [9.497, 5.802, 10.057], [9.962, 2.182, 13.081], [3.602, 1.123, 5.751], [2.885, 10.186, 11.716], [8.343, 5.433, 6.438], [1.749, 6.509, 7.938], [8.103, 9.178, 14.0], [9.623, 10.168, 12.191], [5.746, 3.326, 8.659], [8.909, 0.862, 9.114], [5.168, 7.397, 9.902], [5.972, 8.356, 8.86], [3.092, 10.142, 5.248], [4.138, 3.494, 8.509], [4.141, 3.078, 19.432], [0.341, 8.184, 21.314], [0.389, 9.935, 23.269], [4.682, 9.448, 18.021], [1.755, 9.933, 21.794], [3.631, 7.163, 16.247], [2.701, 4.677, 12.96], [7.004, 2.926, 21.813], [0.324, 8.378, 19.211], [5.593, 1.181, 21.324], [8.041, 3.12, 17.944], [1.204, 6.397, 19.601], [9.596, 4.677, 22.905], [8.942, 7.989, 18.442], [8.448, 9.931, 23.334], [0.225, 4.475, 19.301], [4.239, 1.835, 17.107], [8.115, 4.676, 21.526], [6.786, 3.146, 19.658], [7.004, 6.427, 21.812], [3.191, 9.931, 23.328], [8.45, 6.43, 23.334], [1.755, 2.932, 21.791], [6.752, 9.732, 19.643], [5.386, 8.05, 19.225], [8.926, 6.716, 16.029], [9.305, 3.288, 16.21], [7.007, 9.928, 21.808], [1.603, 9.942, 19.635], [1.334, 6.061, 15.348], [5.634, 2.926, 23.285], [5.588, 4.676, 21.326], [1.754, 6.433, 21.794], [2.87, 8.184, 21.51], [9.215, 5.092, 18.145], [8.119, 8.178, 21.521], [9.594, 8.179, 22.904], [2.563, 6.374, 17.734], [6.752, 6.416, 19.671], [5.59, 8.172, 21.326], [8.449, 2.926, 23.338], [9.596, 1.18, 22.903], [5.635, 6.425, 23.285], [5.074, 8.655, 16.012], [0.339, 4.682, 21.313], [5.338, 4.682, 19.211], [3.93, 4.73, 17.432], [9.605, 10.05, 19.668], [0.391, 2.932, 23.27], [2.85, 3.029, 17.892], [1.326, 4.624, 17.592], [4.337, 4.68, 22.906], [5.634, 9.929, 23.275], [10.184, 5.193, 15.924], [9.575, 2.749, 19.166], [2.872, 1.181, 21.508], [7.243, 1.311, 17.812], [4.337, 8.18, 22.906], [1.293, 7.954, 17.499], [5.796, 10.331, 14.77], [0.396, 1.074, 19.064], [2.868, 4.685, 21.51], [0.39, 6.43, 23.271], [8.238, 10.016, 18.183], [0.343, 1.186, 21.312], [4.339, 1.179, 22.905], [10.079, 7.71, 13.433], [1.557, 2.937, 19.652], [8.121, 1.179, 21.518], [7.824, 6.51, 17.682], [3.192, 2.932, 23.321], [3.192, 6.434, 23.326], [4.047, 1.169, 15.09], [7.34, 9.396, 16.437], [7.887, 6.711, 13.96], [1.498, 1.649, 17.408], [5.33, 1.093, 18.985], [3.374, 9.63, 15.378], [5.097, 5.332, 15.507], [6.039, 7.349, 17.418], [6.644, 4.644, 17.644], [1.723, 8.251, 15.097], [4.563, 3.418, 14.41], [8.009, 3.325, 13.914], [9.8, 0.474, 17.399], [3.414, 2.07, 12.539], [7.151, 4.93, 15.173], [0.911, 5.901, 12.715], [4.012, 6.553, 19.213], [10.626, 1.513, 15.466], [5.84, 7.349, 14.7], [9.678, 4.961, 14.02]]}, "notes_on_the_results": {"known_limit": "Where our DFT code holds a lanthanide's 4f shell in the core, it uses pslibrary's PAW files with an added f projector. That projector was set by agreement with VASP, so a repeat in VASP isn't wholly independent. "}, "run_times": ["melt and quench of 2 cells with the learned potential PET-MAD, 64 runs (164 atoms): 3,923 to 6,856 s each on 4 vCPUs (AMD EPYC).", "r²SCAN relaxation in VASP, 127 runs (164 atoms): 1,276 to 7,498 s each on 16 vCPUs (AMD EPYC, Intel Xeon).", "HSE06 single point in VASP, 4 runs (164 atoms): 1,474 to 2,266 s each on 16 vCPUs (AMD EPYC)."]}